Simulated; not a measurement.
{"formula": "Sr2RhZrO6", "space_group": "Fm-3m", "property": "magnetic ordering temperature, exchange couplings and magnons", "method": {"name": "r²SCAN linear response, with a classical Monte Carlo", "program": "The DFT code and UppASD 6.0.2"}, "notes": ["These values belong to the calculated collinear order, which may well not be the real one, and another order would have others.", "The spins are turned slightly, with all the electrons free to relax, and the energy is mapped on E = −Σ J e·e over pairs of unit vectors, so a positive J favours parallel spins.", "The Curie–Weiss temperature is much rougher than an ordering temperature, and can have the wrong sign where couplings compete.", "A coupling's neighbours are the number of such pairs that an atom of its first site has, on average.", "The remaining notes are on the crystal's structure and ground state.", "Without a U, r²SCAN can turn an insulating oxide or halide with moments into a metal.", "r²SCAN can give a metal moments that are too large, or that the real one lacks, and can choose the wrong order."], "caution": "Some of these results are doubtful; see the notes after them.", "structure": {"cell": {"a": 8.045}, "sites": [["Sr", "8c", 0.25, 0.25, 0.25], ["Rh", "4a", 0, 0, 0], ["Zr", "4b", 0.5, 0.5, 0.5], ["O", "24e", 0.2446, 0, 0]], "relaxed_in": "r²SCAN", "starting_structure": "a calculated one from the Alexandria database"}, "values": {"curie_temperature_K": 229, "mean_field_temperature_K": 319, "curie_weiss_temperature_K": 319, "model_keeps_the_order": true, "magnon_bandwidth_meV": 231, "spin_wave_stiffness_meV_Å2": 526, "exchange_stiffness_pJ_per_m": 1.6, "mean_spins_with_what_they_induce_μB": {"Rh": 1.0}, "chief_couplings": [{"pair": "Rh–Rh", "distance_Å": 5.69, "neighbours": 12, "J_meV": 7.88}, {"pair": "Rh–Rh", "distance_Å": 8.04, "neighbours": 6, "J_meV": 1.11}, {"pair": "Rh–Rh", "distance_Å": 9.85, "neighbours": 24, "J_meV": -0.65}, {"pair": "Rh–Rh", "distance_Å": 12.72, "neighbours": 24, "J_meV": -0.23}]}, "ground_state": {"method": "r²SCAN", "program": "dft", "energy_above_hull_meV_per_atom": 9, "magnetic_order": "ferromagnetic"}, "notes_on_the_results": {"notes": ["An oxide or a halide without a gap is often a false metal, whose couplings can be far from the real crystal's.", "In this calculation it is a metal.", "All of one atom's couplings add up to: Rh +82.4 meV. The model fades them out between 12 and 24 Å, and each sum is of the faded ones, though the chief couplings are given whole.", "In the model this order is stable against every small turn, so no spiral, canting or other order lies lower.", "Moments this small change their size as they turn, which the model leaves out, so the temperatures may be wrong by a factor of two or more.", "The magnons are from linear spin-wave theory without anisotropy. The higher magnons would be broadened by the electrons' spin flips. The model holds these small moments at a fixed size, so its magnons may be far off.", "The response is on a k-mesh of 729 points, with a smearing of 0.1 eV.", "A metal's distant couplings converge slowly. In our test on 142 metals of up to 16 atoms, by the force theorem, a k-mesh 1.5 times as fine, with the couplings faded out by 36 Å, changed the mean-field temperature by a median 1%. It changed those stiffnesses and magnon speeds that we would give as values by a median 3%, and one in ten by over 14%, and it reversed the order's stability against small turns in 9 of the metals.", "The remaining notes are on the crystal's structure and ground state.", "The crystal lies 9 meV per atom above another structure of this formula, one built by analogy with a form of Sr₂ZrVO₆, in space group P-1.", "The Rh ions lie on a symmetry axis and, by a rough count from the net moment, may have their d level partly filled. Uniform strains that split it led to no clearly lower state, but no run started from a Jahn–Teller distortion that alternates from ion to ion. So r²SCAN could have missed a gap that needs such a distortion, or an order of the orbitals or charges.", "The ground state leaves out spin–orbit coupling, which is strong on Rh, and can change or remove the moments, and with them the order and any gap."]}, "run_times": {"this_property": ["r²SCAN single point with exchange couplings (10 atoms, 9×9×9 k-mesh, spin-polarised): 3.1 min on 4 vCPUs (Intel Xeon).", "UppASD, classical Heisenberg Monte Carlo temperature scan with the model's ground state and spin waves (1 spin and 214 couplings per cell, supercells of some thousands of spins): 4.6 min on 2 vCPUs (AMD EPYC).", "Together these used 22 vCPU-minutes."]}}